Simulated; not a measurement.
{"formula": "Al2SiO5", "space_group": "Pnnm", "property": "point defect", "of": {"defect": "Al vacancy", "site": ["Al", "4e", 0, 0, 0.2418]}, "method": {"name": "HSE06 supercell at one k-point, with the atoms held where r²SCAN left them after a search in PBEsol, and corrected for its size", "program": "VASP 6.6.1, with our DFT code for the band gap and the permittivities, and pydefect 0.10.1 for the correction", "known_error": "This sort of defect wasn't checked systematically, but donors' levels deeper than 0.1 eV were 0.3 eV from measured ones on average, and anion vacancies' 0.5 eV; it binds localised holes less deeply than our study in r²SCAN, by up to 2 eV in the widest gaps."}, "notes": ["VASP then ran HSE06 on six of the defect's structures and on the perfect cell, with the atoms held. Those are the states that were stable in r²SCAN or might become so, and the hybrid hasn't tested any other charge. The valence-band top is the perfect cell's highest level, moved by r²SCAN's step from its k-point to the true top, and the gap of 6.8 eV is HSE06's by our DFT code.", "At a charge of −1 or above, the vacancy's holes can bond the anions around it in many ways. So further starting structures brought those anions together, or moved one towards the empty site. The most promising new structures, if any, were also relaxed in r²SCAN, and count where it finds them clearly lower. A still lower one isn't ruled out.", "Only the nearest neighbours are listed, so longer bonds may be left out.", "The remaining notes are on the crystal's structure and ground state.", "The gap in r²SCAN is typically 20 to 30% too narrow, by our tests."], "caution": "Some of these results are doubtful; see the notes after them.", "structure": {"cell": {"a": 7.791, "b": 7.897, "c": 5.558}, "sites": [["Al", "4e", 0, 0, 0.2418], ["Al", "4g", 0.1297, 0.3612, 0], ["Si", "4g", 0.2462, 0.7484, 0], ["O", "4g", 0.0773, 0.1371, 0], ["O", "4g", 0.1029, 0.5999, 0], ["O", "4g", 0.4247, 0.6376, 0], ["O", "8h", 0.2298, 0.8666, 0.2396]], "relaxed_in": "r²SCAN", "starting_structure": "a measured one from the Crystallography Open Database"}, "values": {"host_band_gap_eV": 6.83, "stable_charges": null, "transition_levels": [{"charges": "+2/0", "above_valence_band_eV": null, "below_conduction_band_eV": null}, {"charges": "0/-2", "above_valence_band_eV": null, "below_conduction_band_eV": null}, {"charges": "-2/-3", "above_valence_band_eV": 3.3, "below_conduction_band_eV": 3.52}]}, "ground_state": {"method": "r²SCAN", "program": "our DFT code", "energy_above_hull_meV_per_atom": 0, "magnetic_order": "none"}, "notes_on_the_results": {"notes": ["Charges from +3 to −3 were calculated, in a supercell of 64 atoms whose images lie 9.6 Å apart. There, at one mean-value k-point, away from Γ, VASP relaxed 53 defect structures with PBEsol, and then, with r²SCAN, the best at each charge that the defect held. A relaxation stops, often at its first step in the second functional, once it is predicted to gain under 4 meV more in the first or 8 meV in the second, and that gain is counted. One that runs out of steps may have up to 50 meV left. The size correction (after Kumagai and Oba) uses a static permittivity of 5.4 to 8.6 by axis. Of two sites it is on the one that is lowest at a charge of −3, by 0.85 eV in PBEsol. Its other charges were started only there, and on another site its levels may differ.", "At a charge of +1 it was run only without spin, between two states that have spin. So a lower state there may have been missed, and the level that skips it isn't settled.", "As the Fermi level rises through the gap, the defect's charge seems to go from +2 to 0, then −2, then −3. (+2/0) isn't settled, and came out 0.98 eV above the valence-band top and 5.85 eV below the conduction-band bottom. It takes more than one electron at once, but there the charge +1 lies 0.08 eV higher, so near that a negative U isn't shown. (0/−2) isn't settled: at a charge of −1, a further hole may well be held like the one before it, but this method can't show by how much. Whatever that state's energy, the charges 0 and −2 cross 2.14 eV above the valence-band top and 4.69 eV below the conduction-band bottom. The charge of 0 may not be stable at all, since the state at a charge of −1 may lie lower. (−2/−3) lies 3.30 eV above the valence-band top and 3.52 eV below the conduction-band bottom.", "Counting from the valence-band top, the study from r²SCAN's energies, in the same gap, has (+2/0) at 0.98 eV; (0/−2) unsettled at 1.70 eV; (−2/−3) at 4.29 eV. That study's energy at a charge of −2 isn't plain r²SCAN's, whose self-interaction tends to spread a carrier. The trapped hole's energy is taken from its orbital, as calculated in the same structure without that carrier. Not all of that study's levels are settled.", "At a charge of −3, its 6 nearest O (at first 1.83 to 2.08 Å away) move about 0.25 Å outwards. At a charge of −2, with one unpaired electron and 79% of the atoms' spin on one O, its 6 nearest O (at first 1.83 to 2.08 Å away) move about 0.2 Å outwards. At a charge of 0, with one unpaired electron and 63% of the atoms' spin on one O, one O atom nearby moves 1.4 Å towards the site, and then has 1 O at 1.41 Å. At a charge of +2, with one unpaired electron and 53% of the atoms' spin on one O, one O atom nearby moves 2.3 Å, into the empty site, and then has 2 O at 1.37 to 1.42 Å, while one other O atom moves 1.5 Å towards the site.", "At a charge of 0, HSE06 leaves a force of 1.9 eV/Å, net of any in the perfect cell, on an atom, so that state might gain up to some tenths of an eV by relaxing. With self-interaction taken out, the study in r²SCAN traps a hole 4.29 eV from the valence-band top, at a charge of −2. Methods can differ by half an eV or more on such a carrier, even on one structure.", "The study in r²SCAN has these doubts, which the hybrid hasn't tested. With the Fermi level at the valence-band top, Si on Al's site and a distant vacancy of Si together cost 2.3 eV less, so there this vacancy may turn into such a pair.", "HSE06 often makes so wide a gap too narrow, by a few tenths of an eV or, in the widest, by over 2 eV, so levels may lie further from one edge or both than is given, and one just inside the true gap may be missed.", "Another form of this crystal is 2 meV per atom lower, so this one may be unstable to a distortion that this supercell can't hold."]}, "run_times": {"this_property": ["Our DFT code, r²SCAN single point (32 atoms, 24 k-points): 11 s on 4 vCPUs (AMD EPYC).", "Our DFT code, HSE06 single point (32 atoms, 16 k-points): 43 s on 16 vCPUs (AMD EPYC).", "Our DFT code, r²SCAN single point with band energies (32 atoms, 54 k-points, bands at 4 k-points): 16 s on 4 vCPUs (AMD EPYC).", "Our DFT code, r²SCAN DFPT Γ-point phonons, permittivity and Born charges with their ground state (32 atoms, 24 k-points, further k-points of its own for the field's response): 50 s on 16 vCPUs (AMD EPYC).", "pydefect, finite-size charge corrections, 68 runs: 1 to 3 s each on 4 vCPUs, summing to 2.4 min.", "Its runs, timed or not, include those on the perfect crystal, and the semilocal search for the defect's structures."]}}